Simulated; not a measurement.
{"formula": "NaSi2N3", "space_group": "Cmc2_1", "property": "electric field gradients and quadrupole couplings", "method": {"name": "r²SCAN", "program": "dft", "known_error": "In our tests on 74 crystals, 83 quadrupole couplings of various elements lay typically 10% from the measured ones, and within 25% four times in five, though small ones can be far off."}, "notes": ["The gradients are for atoms at rest. Vzz is the tensor's principal value of largest size. A coupling is the size of eQVzz/h, for the isotope's tabulated quadrupole moment Q (Stone, IAEA, INDC(NDS)-0833, 2021). A site's number counts its element's sites in the structure's order.", "The remaining notes are on the crystal's structure and ground state.", "The gap in r²SCAN is typically 20 to 30% too narrow, by our tests."], "values": {"sites": {"Na": {"Vzz_1e21_V_per_m2": 0.75, "asymmetry": 0.07, "Vzz_axis": "along a", "isotope": "23Na", "quadrupole_coupling_size_MHz": 1.88, "highest_NQR_line_MHz": 0.942}, "Si": {"Vzz_1e21_V_per_m2": -3.08, "asymmetry": 0.14}, "N1": {"Vzz_1e21_V_per_m2": 3.0, "asymmetry": 0.31, "isotope": "14N", "quadrupole_coupling_size_MHz": 1.48, "highest_NQR_line_MHz": 1.23}, "N2": {"Vzz_1e21_V_per_m2": -4.18, "asymmetry": 0.1, "isotope": "14N", "quadrupole_coupling_size_MHz": 2.07, "highest_NQR_line_MHz": 1.6}}}, "structure": {"cell": {"a": 9.453, "b": 5.489, "c": 4.875}, "sites": [["Na", "4a", 0, 0.1638, 0], ["Si", "8b", 0.1708, 0.3462, 0.4728], ["N", "4a", 0, 0.2735, 0.5152], ["N", "8b", 0.2192, 0.3747, 0.1253]], "relaxed_in": "r²SCAN", "starting_structure": "a calculated one from the Materials Project"}, "ground_state": {"method": "r²SCAN", "program": "dft", "energy_above_hull_meV_per_atom": 0, "magnetic_order": "none"}, "run_times": {"this_property": ["r²SCAN single point with electric field gradients (12 atoms, 300 k-points): 11 s on 4 vCPUs (AMD EPYC)."]}}